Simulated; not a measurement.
{"formula": "Mg2CoSn2", "space_group": "C2/c", "property": "plasma frequency and Fermi velocity", "method": {"name": "r²SCAN", "program": "The DFT code and BoltzTraP2 26.3.1", "known_error": "In our tests on 28 metals, its plasma frequencies missed the measured ones by 13% in the median and were mostly too high, most of all in the magnets Fe and FeSn, at 1.7 and 2.6 times the measured."}, "notes": ["BoltzTraP2 interpolated the bands from 7572 irreducible k-points. The sums over the Fermi surface are at 300 K, without spin–orbit coupling. The plasma frequency is Drude's, unscreened. All electrons are taken to have one mean free path λ, which isn't calculated. Correlations that make electrons heavier are left out.", "These are the figures of the magnetic order that is given, and can change much with that order.", "The remaining notes are on the crystal's structure and ground state.", "r²SCAN puts the magnetic metals Cr, Fe and Co too low in energy beside many of their compounds, so one that has been made can seem unstable, most of all where that element is among its competing phases. r²SCAN puts grey tin, the reference for Sn, about 0.1 eV per atom too far below white tin, the metal (against the real difference in Mehl et al., arXiv:2010.07168). So a metal's formation energy can be about 0.1 eV too high for each Sn atom, as our fit to measured intermetallics also finds, with a wide scatter. That changes its energy above the hull only where elemental Sn is a competing phase.", "r²SCAN can give a metal moments that are too large, or that the real one lacks, and can choose the wrong order."], "values": {"plasma_frequency_eV": 3.21, "rms_fermi_velocity_1e5_m_per_s": 4.21, "resistivity_times_mean_free_path_1e-16_ohm_m2": 21.8, "lowest_plasma_frequency_eV": 2.34, "highest_plasma_frequency_eV": 3.8, "resistivity_times_mean_free_path_along_best_axis_1e-16_ohm_m2": 16.9, "resistivity_times_mean_free_path_along_worst_axis_1e-16_ohm_m2": 34.0}, "structure": {"cell": {"a": 6.078, "b": 6.139, "c": 11.818, "beta": 99.2}, "sites": [["Mg", "8f", 0.2119, 0.0661, 0.1026], ["Co", "4e", 0, 0.3189, 0.25], ["Sn", "8f", 0.2311, 0.4448, 0.6409]], "relaxed_in": "r²SCAN", "starting_structure": "a calculated one from the Alexandria database"}, "ground_state": {"method": "r²SCAN", "program": "dft", "energy_above_hull_meV_per_atom": 149, "magnetic_order": "antiferromagnetic"}, "notes_on_the_results": {"notes": ["The plasma frequency is 3.80 eV along b, 3.32 at 8° from a and 2.34 at 8° from the normal to the ab plane, with a root mean square of 3.21. On their own k-mesh, these sums have 0.49 states per eV and atom at the Fermi level.", "The resistivity times λ is 16.9 × 10⁻¹⁶ Ω m² along b, 20.4 at 9° from a and 34.0 at 9° from the normal to the ab plane, with a harmonic mean of 21.8.", "The remaining notes are on the crystal's structure and ground state.", "The crystal's relaxation began in space group I4_1/amd with 10 atoms in the primitive cell, and didn't keep that symmetry."]}, "run_times": {"this_property": ["r²SCAN single point with band energies, 32 runs (20 atoms, 256 k-points, spin-polarised): from 3.1 min (bands at 353 k-points) to 18 min (bands at 320 k-points) on 16 vCPUs, summing to 5.0 h.", "BoltzTraP2, band interpolation and Boltzmann transport, 5 runs (20 atoms): from 4 s (20 bands, 57 irreducible k-points) to 48 s (22 bands, 2,656 irreducible k-points) on 4 vCPUs (AMD EPYC), summing to 75 s.", "BoltzTraP2, band interpolation and Boltzmann transport (20 atoms, 22 bands, 7,572 irreducible k-points): 2.5 min on 32 vCPUs (Intel Xeon).", "Together these used 81 vCPU-hours."]}}